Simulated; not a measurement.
{"formula": "Fe3Al", "space_group": "Fm-3m", "property": "relaxed structure and ground state", "method": {"name": "OFR2", "program": "VASP 6.6.1", "in_general": "The crystal is relaxed with density functional theory in VASP, a plane-wave PAW code, using OFR2, a meta-GGA functional that takes the density's Laplacian in place of the orbitals' kinetic energy, with spin. DFT starts from a learned potential's guess (PET-MAD or PET-OMat) where that lies near the starting structure, and from the starting structure too where the guess goes far. A few collinear magnetic orders are tried wherever a moment survives, and the relaxation keeps the starting symmetry unless such an order lowers it. All this is at 0 K, for perfectly ordered crystals, without zero-point energy, spin–orbit coupling, a Hubbard U or long-range dispersion forces. VASP gives the energies, forces and stresses, and our own optimiser moves the atoms and the cell, with the stress corrected for the finite cutoff. In our tests 14 of 17 magnets with up to four atoms gave a result, for 4 to 38 core-hours each, and most larger ones hadn't after three hours on 16 CPUs. Its stress missed its energy's slope by enough to move the volumes of elemental H, Mn and Fe by 4 to 5%, and its forces on Zr were noisy by up to 0.08 eV/Å. Two elements that it doesn't take here converged in it to energies that seem too low by over 0.1 eV per atom, and a compound could do the same.", "caveats": ["In our tests this functional took one or more elements, which it isn't run on, to energies that seem too low by over 0.1 eV per atom. A compound could do the same."]}, "values": {"volume_Å3_per_atom": 11.5, "density_g_per_cm3": 7.02, "formation_energy_eV_per_atom": -0.166, "band_gap_eV": 0.0, "magnetic_order": "ferromagnetic", "net_spin_moment_μB_per_formula_unit": 6.07, "largest_atomic_spin_moment_μB": 2.42}, "structure": {"cell": {"a": 5.687}, "sites": [["Fe", "4a", 0, 0, 0], ["Fe", "8c", 0.25, 0.25, 0.25], ["Al", "4b", 0.5, 0.5, 0.5]], "relaxed_in": "OFR2", "starting_structure": "a calculated one from the Materials Project", "before_relaxation": {"space_group": "Fm-3m", "cell": {"a": 5.774}, "sites": [["Fe", "4a", 0, 0, 0], ["Fe", "8c", 0.25, 0.25, 0.25], ["Al", "4b", 0.5, 0.5, 0.5]]}}, "notes_on_the_results": {"notes": ["Relaxed Fe₃Al: space group Fm-3m, 4 atoms in the primitive cell, 11.50 Å³ per atom, 7.02 g/cm³", "Neighbours: Fe1 has 8 Fe at 2.46 Å and 6 Al at 2.84 Å. Fe2 has 4 Al at 2.46 Å and 10 Fe (4 at 2.46 and 6 at 2.84 Å). Al has 14 Fe (8 at 2.46 and 6 at 2.84 Å).", "Formation energy: −0.166 eV per atom, from ferromagnetic bcc Fe (space group Im-3m) and fcc Al (space group Fm-3m).", "Magnetism: ferromagnetic, with a net moment of 6.07 μB per formula unit (μ₀M = 1.537 T). The moments within atomic spheres, whose radii are about 0.4 of each atom's shortest bond and so grow with it, are Fe1 2.42, Fe2 2.01, Al −0.09 μB.", "This is the lowest state found from 14 collinear starts. On the structure relaxed from parallel spins, rougher runs with fewer k-points give the states these energies in meV per Fe, by the share of pairs that are opposed: parallel, 0; 1/4 of Fe1–Fe2 at 2.47 Å and half of Fe2–Fe2 at 2.85 Å, +58; 1/4 of Fe1–Fe2 at 2.47 Å and 1/3 of Fe2–Fe2 at 2.85 Å, +74. With each relaxed and with the full k-points, the best other state lies 48 meV per Fe higher. The list leaves out further states, from +105 up.", "Band gap (OFR2): none, so it is a metal. The density of states at the Fermi level, averaged over about 0.1 eV, is 0.80 per eV per atom. Its spin polarisation is 44%, in favour of the minority spin."]}, "run_times": {"this_calculation": ["VASP, OFR2 single point, 15 runs (light settings): from 59 s (4 atoms, 5×5×5 k-mesh, spin-polarised) to 10 min (8 atoms, 216 k-points, spin-polarised) on 4 vCPUs, summing to 73 min.", "VASP, OFR2 single point, 3 runs (spin-polarised): from 12 min (16 atoms, 128 k-points, light settings) to 31 min (16 atoms, 240 k-points) on 16 vCPUs (AMD EPYC), summing to 63 min.", "The learned potential PET-OMat, finite-difference Hessian to precondition DFT's relaxation, 7 runs: from 8 s (4 atoms) to 11 s (16 atoms) on 4 vCPUs, summing to 63 s.", "VASP, OFR2 relaxation (4 atoms, 432 k-points, spin-polarised, 3 steps): 11 min on 4 vCPUs (AMD EPYC).", "VASP, OFR2 relaxation, 6 runs (spin-polarised): from 9.3 min (8 atoms, 256 k-points, 5 steps) to 4.4 h (16 atoms, 108 k-points, 6 steps) on 16 vCPUs, summing to 9.7 h.", "VASP, OFR2 single point with band energies (4 atoms, 13×13×13 k-mesh, bands at 96 k-points, spin-polarised): 3.7 min on 16 vCPUs (AMD EPYC).", "Together these used 179 vCPU-hours."]}}